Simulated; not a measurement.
{"formula": "V17Mn3Si12", "space_group": "Amm2", "property": "orbital make-up of the electronic states", "method": {"name": "r²SCAN, with Löwdin's projections of the states", "program": "our DFT code", "known_error": "In our tests on 61 crystals, our DFT code and VASP agreed within 0.05 eV on a centre and 1 point on a share nine times in ten, but another choice of orbitals often changes a share by 10 to 60% of itself, and typically moves a centre by 0.1 eV, or by 0.3 for an early metal's d and 0.7 for a metal's p."}, "notes": ["Our DFT code projects the states on free atoms' orbitals, made orthogonal by Löwdin's method, and our own script averages over energy, so counts and shares are approximate.", "A shell's centre is the mean energy of the middle 80% of its filled states, over all its element's atoms, and its marks are the means around their 10% and 90% points. Its count includes its share of the bonds, so a formally empty shell has one too.", "Energies are from the Fermi level, and states are counted down to −12 eV, or −17 for V 3d and Si 3p. A shell may have gaps between its marks, so its centre is a mean and needn't be a level. Weight in a distant band can pull a mark far out, and the centre too.", "Densities of states are of both spins, and are converged to about 5%, except beside narrow peaks and in dips. Those at the Fermi level are averaged over about 0.1 eV, so beside a steep edge they take in its tail.", "The rest of the states lies in shells that aren't named, such as most elements' outer s, or in no orbital, as between the atoms. Most metals' empty p shells aren't projected on, so their neighbours' counts and shares take in part of that weight.", "The remaining notes are on the crystal's structure and ground state.", "r²SCAN can give a metal moments that are too large, or that the real one lacks, and can choose the wrong order."], "values": {"filled_shells": {"V 3d": {"electrons_per_atom": 4.1, "centre_eV": -1.93, "lower_mark_eV": -4.8, "upper_mark_eV": -0.4}, "Mn 3d": {"electrons_per_atom": 5.9, "centre_eV": -2.34, "lower_mark_eV": -4.4, "upper_mark_eV": -0.6}, "Si 3p": {"electrons_per_atom": 3.1, "centre_eV": -3.89, "lower_mark_eV": -6.9, "upper_mark_eV": -1.9}}, "states_at_the_fermi_level_per_eV_per_atom": 0.55, "mean_states_per_eV_per_atom_in_ranges_from_the_fermi_level": {"−1.5 to 0 eV": 0.87, "−0.3 to 0 eV": 0.63, "0 to 0.3 eV": 0.63, "0 to 1.5 eV": 0.88}, "shares_at_the_fermi_level_percent": {"V 3d": 80, "Mn 3d": 8, "Si 3p": 5, "the rest": 7}, "states_at_the_fermi_level_per_eV_per_atom_of_its_element": {"V 3d": 0.83, "Mn 3d": 0.45, "Si 3p": 0.073}}, "structure": {"cell": {"a": 13.14, "b": 13.142, "c": 4.702}, "sites": [["V", "2a", 0, 0, 0], ["V", "8f", 0.1001, 0.1758, 0.2484], ["V", "8f", 0.177, 0.0994, 0.7527], ["V", "8f", 0.3237, 0.0999, 0.2511], ["V", "8f", 0.4008, 0.1775, 0.7521], ["Mn", "2a", 0, 0, 0.5002], ["Mn", "2b", 0.5, 0, 0.5017], ["Mn", "2b", 0.5, 0, 1.0019], ["Si", "4c", 0.1648, 0, 0.2538], ["Si", "4c", 0.3389, 0, 0.7523], ["Si", "4d", 0, 0.1648, 0.7456], ["Si", "4e", 0.5, 0.1606, 0.252], ["Si", "8f", 0.2503, 0.2497, 0.5011]], "relaxed_in": "r²SCAN", "starting_structure": "a calculated one from the Materials Project"}, "ground_state": {"method": "r²SCAN", "program": "our DFT code", "energy_above_hull_meV_per_atom": 6, "magnetic_order": "ferrimagnetic"}, "notes_on_the_results": {"notes": ["Within 1.5 eV of the Fermi level the density of states, per eV and atom and averaged over about 0.1 eV, is highest (1.18) at +1.20 eV. Within 1.5 eV of the Fermi level it is lowest (0.54) at −0.05 eV."]}, "run_times": {"this_property": ["Our DFT code, r²SCAN single point with density of states (32 atoms, 192 k-points, 1,125-point k-mesh for the density of states, spin-polarised): 18 min on 16 vCPUs (AMD EPYC)."]}}